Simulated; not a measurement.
{"formula": "Cu2ZnHfS4", "space_group": "I-42m", "property": "large polarons", "method": {"name": "r²SCAN, by Fröhlich's model and Feynman's solution of it, from the band masses, the Born charges and the vibrations at Γ", "program": "dft", "known_error": "In our tests on six simple semiconductors and halides, the electrons' coupling lay within 20% of the value that follows from measurements in five (listed by Devreese, arXiv:cond-mat/0004497) and was half of it in CuCl (whose measured phonon we took from memory), and holes, edges of d or f bands and compounds of Pb, Bi or Po weren't tested."}, "notes": ["Spin–orbit coupling is left out. Where an edge is made of the levels of Hf, other than s levels, it can change that carrier's mass severalfold, and the other values change with the mass.", "Masses are in electron masses, at the polar phonons' energy from each band edge, and α is the Fröhlich coupling. The model leaves out short-range forces, which can trap a carrier whatever its α.", "Here k is in the reciprocal vectors of the cell that is given.", "The remaining notes are on the crystal's structure and ground state.", "r²SCAN puts Cu's and Ag's filled d levels too high, so such a compound's gap is typically 0.6 to 1.1 eV too narrow, and can close."], "caution": "Some of these results are doubtful; see the notes after them.", "structure": {"cell": {"a": 5.451, "c": 10.617}, "sites": [["Cu", "4d", 0, 0.5, 0.25], ["Zn", "2a", 0, 0, 0], ["Hf", "2b", 0, 0, 0.5], ["S", "8i", 0.2445, 0.2445, 0.1306]], "relaxed_in": "r²SCAN", "starting_structure": "a calculated one from the Alexandria database"}, "values": {"electron_frohlich_coupling": null, "electron_polaron_binding_meV": null, "electron_polaron_mass_m_e": null, "hole_frohlich_coupling": null, "hole_polaron_binding_meV": null, "hole_polaron_mass_m_e": null, "mean_longitudinal_polar_phonon_meV": 35}, "ground_state": {"method": "r²SCAN", "program": "dft", "energy_above_hull_meV_per_atom": 69, "magnetic_order": "none"}, "notes_on_the_results": {"notes": ["ε∞ is 7.48 and ε₀ is 10.1, and 1/ε∞ − 1/ε₀, as a mean over directions, is 0.0343. The longitudinal polar modes that screen most lie between 19 and 47 meV.", "Electrons, at the zone-boundary point k = (0, 0, 1): the conductivity mass is 0.70, and α uses ⟨√m⟩² = 0.96. Summed over the polar modes, α is 0.63, and with a mean phonon of 36 meV the length √(ħ/2mω) is 10.6 Å. The polaron is bound by 22.7 meV, and its mass is 0.82. With the band's anisotropy, the coupling is taken to add to the polaron's mass as α = 0.88 would in a round band. By direction and band, the masses run from about 0.47 to 14 or more, so one mass stands for them only roughly. None of these numbers for the electrons counts as a value, since in r²SCAN another valley at Γ, or a flat stretch of the band, lies within 0.05 eV of their edge, and the model leaves that out.", "Holes, at the zone-boundary point k = (0, 0, 1): the conductivity mass is 4.2, and α uses ⟨√m⟩² = 3.6, over 2 bands. Summed over the polar modes, α is 1.30, and with a mean phonon of 35 meV the length √(ħ/2mω) is 5.5 Å. The polaron is bound by 46.5 meV, and its mass is 5.6. With the band's anisotropy, the coupling is taken to add to the polaron's mass as α = 1.49 would in a round band. By direction and band, the masses run from about 0.65 to 13 or more, so one mass stands for them only roughly. So heavy a carrier, with so short a length, may really be a small polaron, which this model doesn't describe. None of these numbers for the holes counts as a value, since in r²SCAN another valley at a point near k = (0.47, 0.47, 0), or a flat stretch of the band, lies within 0.05 eV of their edge, and the model leaves that out.", "With so narrow a calculated gap, ε∞ and a light band's mass can be far off, and the polarons' values with them."]}, "run_times": {"this_property": ["r²SCAN DFPT Γ-point phonons, permittivity and Born charges with their ground state (8 atoms, 147 k-points, further k-points of its own for the field's response): 17 s on 16 vCPUs (AMD EPYC).", "r²SCAN single point with band energies, 6 runs (8 atoms, 75 k-points): from 3 s (bands at 5 k-points) to 7 s (bands at 49 k-points) on 4 vCPUs (AMD EPYC), summing to 31 s.", "Together these used 6.6 vCPU-minutes."]}}